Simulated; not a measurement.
{"formula": "ScRuGa5", "space_group": "P4/mmm", "property": "orbital make-up of the electronic states", "method": {"name": "r²SCAN, with Löwdin's projections of the states", "program": "our DFT code", "known_error": "In our tests on 61 crystals, our DFT code and VASP agreed within 0.05 eV on a centre and 1 point on a share nine times in ten, but another choice of orbitals often changes a share by 10 to 60% of itself, and typically moves a centre by 0.1 eV, or by 0.3 for an early metal's d and 0.7 for a metal's p."}, "notes": ["Our DFT code projects the states on free atoms' orbitals, made orthogonal by Löwdin's method, and our own script averages over energy, so counts and shares are approximate.", "A shell's centre is the mean energy of the middle 80% of its filled states, over all its element's atoms, and its marks are the means around their 10% and 90% points. Its count includes its share of the bonds, so a formally empty shell has one too.", "Energies are from the Fermi level, and states are counted down to −12 eV, or −17 for Sc 3d, Ga 4s and Ga 4p. A shell may have gaps between its marks, so its centre is a mean and needn't be a level. Weight in a distant band can pull a mark far out, and the centre too.", "Densities of states are of both spins, and are converged to about 5%, except beside narrow peaks and in dips. Those at the Fermi level are averaged over about 0.1 eV, so beside a steep edge they take in its tail.", "The rest of the states lies in shells that aren't named, such as most elements' outer s, or in no orbital, as between the atoms. Most metals' empty p shells aren't projected on, so their neighbours' counts and shares take in part of that weight.", "The d shell of Sc is wide enough to take in part of the neighbours' states, so its weight in the filled states and at the Fermi level can be too high."], "structure": {"cell": {"a": 4.209, "c": 6.661}, "sites": [["Sc", "1a", 0, 0, 0], ["Ru", "1b", 0, 0, 0.5], ["Ga", "1c", 0.5, 0.5, 0], ["Ga", "4i", 0, 0.5, 0.2965]], "relaxed_in": "r²SCAN", "starting_structure": "a calculated one from the Open Quantum Materials Database"}, "values": {"filled_shells": {"Sc 3d": {"electrons_per_atom": 2.1, "centre_eV": -2.29, "lower_mark_eV": -6.4, "upper_mark_eV": -0.4}, "Ru 4d": {"electrons_per_atom": 7.6, "centre_eV": -2.54, "lower_mark_eV": -5.1, "upper_mark_eV": -0.9}, "Ga 4s": {"electrons_per_atom": 1.1, "centre_eV": -6.69, "lower_mark_eV": -9.7, "upper_mark_eV": -2.9}, "Ga 4p": {"electrons_per_atom": 2.0, "centre_eV": -3.79, "lower_mark_eV": -8.4, "upper_mark_eV": -0.9}}, "states_at_the_fermi_level_per_eV_per_atom": 0.33, "mean_states_per_eV_per_atom_in_ranges_from_the_fermi_level": {"−1.5 to 0 eV": 0.49, "−0.3 to 0 eV": 0.35, "0 to 0.3 eV": 0.34, "0 to 1.5 eV": 0.36}, "shares_at_the_fermi_level_percent": {"Ga 4p": 44, "Ru 4d": 27, "Sc 3d": 19, "Ga 4s": 7, "the rest": 3}, "states_at_the_fermi_level_per_eV_per_atom_of_its_element": {"Sc 3d": 0.45, "Ru 4d": 0.64, "Ga 4s": 0.033, "Ga 4p": 0.21}}, "ground_state": {"method": "r²SCAN", "program": "our DFT code", "energy_above_hull_meV_per_atom": 14, "magnetic_order": "none"}, "notes_on_the_results": {"notes": ["Within 1.5 eV of the Fermi level the density of states, per eV and atom and averaged over about 0.1 eV, is highest (0.81) at −1.25 eV. Within 1.5 eV of the Fermi level it is lowest (0.30) at +0.55 eV."]}, "run_times": {"this_property": ["Our DFT code, r²SCAN single point with density of states (7 atoms, 486 k-points, 2,560-point k-mesh for the density of states): 31 s on 4 vCPUs (Intel Xeon)."]}}